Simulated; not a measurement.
{"formula": "Zr6CuZn5", "space_group": "Immm", "property": "relaxed structure and formation energy", "method": {"name": "r²SCAN", "program": "dft", "known_error": "On alloys and other crystals with few anions or none in our tests, it missed measured formation enthalpies by 0.05 eV per atom and volumes by 1.5% on average. Its competing phases and elements may have used any of our builds. Put on one zero, their energies agreed within 0.13 meV per atom in nine of ten, but about one magnetic run in fifty ended in another state."}, "notes": ["A learned potential took the relaxation's first steps, and DFT finished it. No distortion of lower symmetry was looked for, except any that an order of spins or orbitals brings, so the crystal may be unstable against one.", "The hull is built from a list of measured and predicted phases of these elements, in the same method. Most of those were relaxed by a learned potential and then loosely by DFT, which in a few left the potential's cell as it was.", "In our tests the cohesive energies of 22 transition metals missed by 0.4 eV per atom on average, and a compound carries its elements' errors in proportion.", "The states at the Fermi level are averaged over about 0.1 eV.", "A label such as Zr1 counts that element's sites, in the structure's order.", "The formation energy is relative to ω-Zr (lower in r²SCAN than its usual form), fcc Cu and hcp Zn.", "Our list of phases has no other structure of this formula, so none was compared."], "values": {"formation_energy_eV_per_atom": -0.277, "energy_above_hull_meV_per_atom": 19, "cohesive_energy_eV_per_atom": 4.06, "band_gap_eV": 0.0, "states_at_fermi_level_per_eV_per_atom": 0.58, "unenhanced_sommerfeld_coefficient_mJ_per_K2_per_mol_of_atoms": 1.37, "density_g_per_cm3": 7.13, "volume_Å3_per_atom": 18.19, "magnetic_order": "none", "dimensions_of_bonding": 3, "is_polar": false, "nearest_neighbours_Å": {"Zr–Cu": 2.85, "Zr–Zn": 2.86}, "neighbours": {"Zr1": "2 Cu at 2.86 Å, 6 Zn (2 at 2.87 and 4 at 2.88 Å) and 6 Zr (1 at 3.27, 4 at 3.30 and 1 at 3.36 Å)", "Zr2": "1 Cu at 2.85 Å, 7 Zn (3 at 2.86 and 4 at 2.88 Å) and 6 Zr (1 at 3.29, 2 at 3.30 and 3 at 3.34 Å)", "Cu": "8 Zr (4 at 2.85 and 4 at 2.86 Å) and 6 Zn (2 at 3.31 and 4 at 3.32 Å)", "Zn1": "8 Zr (4 at 2.86 and 4 at 2.88 Å), 2 Cu at 3.31 Å and 4 Zn at 3.32 Å", "Zn2": "8 Zr (4 at 2.86, 2 at 2.87 and 2 at 2.88 Å), 4 Zn (2 at 3.30 and 2 at 3.31 Å) and 2 Cu at 3.32 Å", "Zn3": "8 Zr at 2.88 Å and 6 Zn (2 at 3.30, 2 at 3.31 and 2 at 3.32 Å)"}, "lowest_mixture_of_other_formulas": [{"formula": "ZrZn", "space_group": "Pm-3m", "share_of_atoms": 0.833, "formation_energy_eV_per_atom": -0.322, "structure_is_from": "the Materials Project"}, {"formula": "Zr7Cu10", "space_group": "Cmce", "share_of_atoms": 0.109, "formation_energy_eV_per_atom": -0.183, "structure_is_from": "the Materials Project"}, {"formula": "Zr2Cu", "space_group": "I4/mmm", "share_of_atoms": 0.058, "formation_energy_eV_per_atom": -0.128, "structure_is_from": "the Materials Project"}], "energy_above_that_mixture_meV_per_atom": 19}, "structure": {"cell": {"a": 4.687, "b": 6.624, "c": 14.061}, "sites": [["Zr", "4g", 0, 0.2466, 0], ["Zr", "8l", 0, 0.2518, 0.3347], ["Cu", "2b", 0, 0.5, 0.5], ["Zn", "2c", 0.5, 0.5, 0], ["Zn", "4i", 0, 0, 0.1675], ["Zn", "4j", 0.5, 0, 0.3331]], "relaxed_in": "r²SCAN", "before_relaxation": {"source": "a calculated one from the Alexandria database", "space_group": "Immm", "cell": {"a": 4.71, "b": 6.672, "c": 14.155}, "sites": [["Zr", "4g", 0, 0.2465, 0], ["Zr", "8l", 0, 0.2518, 0.3347], ["Cu", "2b", 0, 0.5, 0.5], ["Zn", "2c", 0.5, 0.5, 0], ["Zn", "4i", 0, 0, 0.1676], ["Zn", "4j", 0.5, 0, 0.3332]]}}, "notes_on_the_results": {"notes": ["The relaxed crystal is itself among the listed phases, one from Alexandria.", "No lower state came from starting with parallel spins."]}, "run_times": {"relaxation_and_ground_state": ["The learned potential PET-MAD, first guess at the structure, which DFT may not use (12 atoms): 15 s on 4 vCPUs (AMD EPYC).", "r²SCAN single point, 4 runs (12 atoms): from 12 s (144 k-points, light settings) to 22 s (144 k-points, spin-polarised, light settings) on 4 vCPUs (AMD EPYC), summing to 69 s.", "r²SCAN single point (12 atoms, 432 k-points): 11 s on 16 vCPUs (AMD EPYC).", "r²SCAN relaxation, 2 runs (12 atoms, 4 steps): 13 s (200 k-points) and 15 s (432 k-points) on 16 vCPUs (AMD EPYC).", "r²SCAN single point with band energies (12 atoms, 192 k-points, bands at 175 k-points): 18 s on 16 vCPUs (AMD EPYC).", "Together these used 21 vCPU-minutes."]}}